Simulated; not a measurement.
{"material": "amorphous Ge₄₀Te₃₇S₂₃", "nominal_atomic_percent": {"Ge": 40.0, "S": 23.0, "Te": 37.0}, "how_its_cells_were_made": "A learned potential (a NEP) cooled 6 melts of about 100 atoms (starting temperature 1200 K) at 0.7 K/ps, under 0.3 GPa, and another, PET-MAD, annealed them. VASP, in r²SCAN+rVV10 without spin, then relaxed each glass's atoms and volume at 0 K. The melts were cooled under a load, which was chosen to bring six trial glasses near their measured densities. So fast a quench leaves more disorder than a real glass has, and the composition may really crystallise or unmix.", "cell": "Number 2 of 6. One cell's values scatter about the glass's.", "atoms_in_the_cell": {"Ge": 40, "S": 23, "Te": 37}, "structure": {"method": "A learned potential's quench, last relaxed in r²SCAN+rVV10 by our DFT code.", "cubic_cell_side_angstrom": 14.193, "positions_angstrom": {"Ge": [[3.97, 0.85, 1.33], [11.81, 7.36, 4.14], [12.03, 13.91, 8.65], [10.74, 3.13, 9.1], [14.11, 7.15, 7.45], [1.09, 4.81, 13.95], [9.45, 4.95, 3.93], [13.92, 9.35, 12.28], [4.75, 7.19, 3.36], [8.34, 1.52, 2.37], [10.4, 6.8, 9.66], [6.19, 12.97, 13.89], [5.02, 1.15, 6.66], [4.74, 5.73, 11.92], [5.09, 8.87, 9.69], [3.0, 13.97, 6.86], [4.13, 7.29, 6.77], [9.02, 8.43, 13.14], [6.85, 4.27, 7.52], [7.91, 13.3, 8.04], [1.26, 9.21, 6.59], [8.64, 11.68, 5.44], [13.07, 13.16, 12.17], [13.39, 1.06, 5.17], [0.53, 9.22, 4.21], [10.9, 10.54, 11.36], [2.06, 11.75, 9.37], [2.76, 11.43, 12.93], [7.51, 9.97, 2.07], [9.73, 13.93, 9.9], [12.02, 3.07, 2.17], [12.23, 13.37, 1.32], [11.38, 10.17, 6.91], [2.61, 4.25, 7.8], [3.88, 6.72, 1.12], [11.32, 4.02, 12.74], [1.55, 1.15, 1.82], [8.04, 7.09, 4.17], [0.26, 13.11, 4.23], [1.14, 8.67, 0.95]], "S": [[2.12, 9.76, 2.8], [11.31, 9.27, 13.13], [6.63, 1.06, 8.2], [14.07, 7.17, 3.71], [4.57, 12.89, 1.29], [3.89, 12.54, 8.39], [9.7, 13.31, 6.48], [6.69, 11.9, 6.59], [11.52, 1.74, 7.6], [13.01, 11.08, 10.74], [9.45, 9.63, 5.69], [3.07, 6.35, 8.53], [11.67, 5.02, 4.3], [2.22, 5.24, 1.62], [3.17, 6.57, 4.88], [0.61, 10.75, 13.91], [3.47, 9.43, 6.91], [12.07, 7.84, 6.6], [6.37, 5.67, 3.42], [12.71, 0.71, 10.62], [0.45, 13.33, 1.88], [3.3, 8.48, 14.16], [5.78, 7.67, 11.53]], "Te": [[11.25, 0.61, 3.44], [3.0, 2.45, 9.64], [6.71, 11.01, 10.44], [9.84, 5.08, 7.6], [12.23, 1.5, 14.03], [5.31, 13.21, 11.44], [9.2, 8.0, 1.68], [2.82, 12.73, 4.56], [5.56, 2.23, 2.9], [4.05, 1.91, 13.19], [8.59, 3.04, 5.51], [5.68, 9.57, 3.9], [6.09, 0.06, 4.56], [5.48, 3.8, 10.33], [1.57, 13.39, 11.34], [12.76, 10.99, 4.08], [9.76, 12.7, 12.23], [12.99, 3.99, 10.45], [6.72, 10.4, 13.84], [5.82, 5.38, 0.09], [0.24, 11.42, 7.53], [0.93, 1.05, 7.73], [6.7, 7.03, 7.09], [2.54, 9.61, 10.75], [1.06, 2.08, 13.5], [9.37, 5.91, 11.89], [9.03, 2.16, 10.76], [0.21, 4.54, 6.83], [2.07, 5.83, 11.79], [8.69, 12.17, 2.87], [7.79, 0.84, 13.97], [9.35, 3.89, 1.44], [4.45, 3.65, 5.99], [12.86, 5.63, 0.14], [0.77, 2.7, 3.7], [13.11, 6.81, 10.08], [9.66, 9.34, 9.37]]}}, "density": {"method": "The volume that VASP's r²SCAN+rVV10 gave after the learned potential's quench.", "known_error": "It was about 4% under the measured density in 32 chalcogenide glasses and films.", "g_per_cm3": 4.86}, "thermal_conductivity": {"method": "Calculated by the harmonic theory of Allen and Feldman, in r²SCAN+rVV10 without spin, by our plane-wave PAW DFT code. That relaxed the cell's atoms again at its volume, to 0.003 eV/Å, and found its force constants by perturbation theory, at 300 eV and Γ. They were interpolated to 4×4×4 wavevectors, with the long-ranged forces of the Born charges. A mode's diffusivity sums its couplings to the others by the heat flux, and we gave that sum's delta function a Gaussian's standard deviation of 0.4 meV, which is four spacings of the lower half of the modes. The modes have Bose–Einstein statistics, and the structure is frozen at every temperature. Anharmonicity, the long free paths of sound waves, any electrons' heat and a film's interfaces are left out.", "known_error": "It usually reads low, and it failed its check on changes. For about 35 chalcogenide glasses and films at room temperature, it gave a median of about 0.75 of the measured value, and 0.6 to 1.15 for eight in ten. Most bulk selenides read about 0.7, as did Ge₂Sb₂Te₅, the best-measured film, while one laboratory's films and two Te-rich glasses mostly read high. It followed the changes among bulk Ge–Ga–Se glasses, but among like tellurides it did worse than assuming none. Other temperatures are unchecked, and many such glasses soften or crystallise below 600 K.", "at_300_k_w_per_m_k": 0.175, "along_x_y_and_z_at_300_k_w_per_m_k": [0.18, 0.166, 0.179], "by_temperature_w_per_m_k": {"100 K": 0.159, "150 K": 0.168, "200 K": 0.172, "250 K": 0.174, "300 K": 0.175, "400 K": 0.176, "500 K": 0.176, "600 K": 0.177}}, "dielectric_response": {"method": "Perturbation theory in r²SCAN+rVV10 by our DFT code, on one shifted k-point, with the ions' part from the harmonic modes at Γ. One soft mode can dominate that part in a cell.", "known_error": "These weren't checked against measurements, and defect levels in a quenched cell's gap can inflate them. In 99 chalcogenide cells the electronic constant was a median 6% above that of a method in VASP, and the static one 9%. In this cell, the program warned that the k-points may be too few for this response.", "electronic_dielectric_constant": 14.5, "static_dielectric_constant": 31.3, "mean_born_charges_e": {"Ge": 2.42, "S": -2.24, "Te": -1.22}}, "run_times": ["r²SCAN+rVV10 relaxation, perturbation theory with a field and Allen–Feldman sums in our DFT code (100 atoms): 779 s on 16 vCPUs (AMD EPYC)."]}